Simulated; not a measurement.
{"formula": "Cs2LaNp3O12", "space_group": "C2/m", "property": "Mössbauer parameters", "of": {"nucleus": "237Np"}, "method": {"name": "r²SCAN", "program": "dft", "known_error": "In our tests its isomer shifts missed 6 measured ones by 6 mm/s on average, of a range of 92."}, "notes": ["The parameters are for atoms at rest. They are calculated with harder PAW data than usual. Velocities are for the γ ray of 59.54 keV. They are calculated without the U, on the structure and in the magnetic order that r²SCAN+U gave. The coupling is eQVzz, for the ground level's tabulated quadrupole moment Q of +3886 mb (Stone, IAEA, INDC(NDS)-0833, 2021). A site's number counts its element's sites in the structure's order.", "The isomer shift is against NpAl₂, from the density at the nucleus by a straight line that is fitted to the measured shifts of 6 sites. So few sites, of which only one is in a metal, make the known error itself unsure. The one of Np(VI) was missed by 16 mm/s when it was left out of the fit. We haven't compared this nucleus's calculated couplings with measured ones.", "Spin–orbit coupling is left out, which can move the gradients at and beside Np. In our tests it moved some heavy elements' by next to nothing, and Bi's in Bi₂Se₃ by over half.", "The gradients are those of the magnetic state, whose order, uneven filling of the orbitals or slight distortion can give a site a gradient or an asymmetry that the structure's symmetry forbids.", "The remaining notes are on the crystal's structure and ground state.", "The ground state's moments on neptunium are the spins alone, without the orbital moments that spin–orbit coupling brings. The real moments on neptunium, and their order, may be quite different, or they may vanish.", "With spin–orbit coupling a gap in r²SCAN+U is usually too narrow, so it needn't be nearer the real one than the gap without.", "r²SCAN+U can choose the wrong magnetic order, or give one to a crystal that really has none.", "With a U, an order of the f orbitals can distort a crystal far more than it really does."], "caution": "The crystal's structure or ground state is in some doubt; see the notes after the results.", "structure": {"cell": {"a": 13.222, "b": 8.04, "c": 7.763, "beta": 122.06}, "sites": [["Cs", "4i", 0.3864, 0, 0.6219], ["La", "2a", 0, 0, 0], ["Np", "2c", 0, 0, 0.5], ["Np", "4e", 0.25, 0.25, 0], ["O", "4i", 0.0875, 0, 0.3669], ["O", "4i", 0.301, 0, 0.0789], ["O", "8j", 0.1078, 0.183, 0.6954], ["O", "8j", 0.1396, 0.2265, 0.0873]], "relaxed_in": "r²SCAN+U (U = 1 eV on Np)", "starting_structure": "a calculated one from the Alexandria database"}, "values": {"sites": {"Np1": {"isomer_shift_mm_per_s": -83, "quadrupole_coupling_mm_per_s": null}, "Np2": {"isomer_shift_mm_per_s": -60, "quadrupole_coupling_mm_per_s": null}}, "mean_isomer_shift_mm_per_s": -68}, "ground_state": {"method": "r²SCAN+U", "program": "dft", "energy_above_hull_meV_per_atom": 22, "magnetic_order": "antiferromagnetic"}, "notes_on_the_results": {"notes": ["At Np1 the calculation gives a quadrupole coupling eQVzz of +87.05 mm/s, from Vzz = +44.5 towards a neighbouring O and η = 0.32, with Vzz in 10²¹ V/m².", "At Np2 the calculation gives a quadrupole coupling eQVzz of +72.30 mm/s, from Vzz = +37.0 towards a neighbouring O and η = 0.36, with Vzz in 10²¹ V/m².", "No quadrupole coupling is given as a value, since the f shell may be partly filled, and this calculation can't be relied on for which of its orbitals are filled.", "No hyperfine field is given, since at Np it usually comes mostly from the 5f electrons' orbital moment, which needs spin–orbit coupling.", "The remaining notes are on the crystal's structure and ground state.", "The crystal's relaxation began in space group R-3m with 18 atoms in the primitive cell, and didn't keep that symmetry.", "The electrons with a U may settle in several states, and this is the lowest that a search found in this cell."]}, "run_times": {"this_property": ["r²SCAN single point, 2 runs (18 atoms, spin-polarised): 27 s (3×3×3 k-mesh) and 1.7 min (5×5×5 k-mesh) on 16 vCPUs (Intel Xeon).", "r²SCAN single point with electric field gradients (18 atoms, 5×5×5 k-mesh, spin-polarised, 800 eV cutoff): 4.0 min on 16 vCPUs (Intel Xeon).", "Together these used 97 vCPU-minutes."]}}